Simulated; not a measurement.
{"formula": "Y2Sb", "space_group": "I4/mmm", "property": "electric field gradients and quadrupole couplings", "method": {"name": "r²SCAN+rVV10", "program": "dft", "known_error": "In our tests on 74 crystals, none a known magnet or with a U, 83 quadrupole couplings lay typically 10% from the measured ones, but small ones can be far off, and in four salts with nearly degenerate d orbitals Fe's Mössbauer splittings were mostly 1.6 to 3 times too large."}, "notes": ["The gradients are for atoms at rest. Vzz is the tensor's principal value of largest size. A coupling is the size of eQVzz/h, for the isotope's tabulated quadrupole moment Q (Stone, IAEA, INDC(NDS)-0833, 2021). A site's number counts its element's sites in the structure's order.", "Spin–orbit coupling is left out, which can move the gradients at and beside Sb. In our tests it moved some heavy elements' by next to nothing, and Bi's in Bi₂Se₃ by over half.", "The gradients are those of the magnetic state, whose order, uneven filling of the orbitals or slight distortion can give a site a gradient or an asymmetry that the structure's symmetry forbids. Where it makes a site's atoms differ, the largest is given. An NQR line leaves out the hyperfine field of that order, which would split it."], "caution": "Some of these results are doubtful; see the notes after them.", "structure": {"cell": {"a": 4.443, "c": 16.944}, "sites": [["Y", "4c", 0, 0.5, 0], ["Y", "4e", 0, 0, 0.1787], ["Sb", "4e", 0, 0, 0.3622]], "relaxed_in": "r²SCAN+rVV10", "starting_structure": "a calculated one from the Open Quantum Materials Database"}, "values": {"sites": {"Y1": {"Vzz_1e21_V_per_m2": -4.61, "asymmetry": 0.68}, "Y2": {"Vzz_1e21_V_per_m2": -5.28, "asymmetry": 0.0}, "Sb": {"Vzz_1e21_V_per_m2": 0.76, "asymmetry": 0.0, "Vzz_axis": "along c (towards a neighbouring Y)", "isotope": "121Sb", "quadrupole_coupling_size_MHz": 9.98, "highest_NQR_line_MHz": 2.99}}}, "ground_state": {"method": "r²SCAN+rVV10", "program": "dft", "energy_above_hull_meV_per_atom": 30, "magnetic_order": "ferromagnetic"}, "notes_on_the_results": {"notes": ["By Löwdin's projections, Sb's p orbital along the axis of Vzz holds 1.30 electrons, and the two across it 1.31 each on average. These counts move charge from anions to cations, so they compare only between sites with like neighbours, and to about 0.03 electron. In our tests an imbalance of under 0.2 electron followed the gradient poorly.", "At Y1 and Y2, a coarser mesh of k-points may change the gradient by up to a quarter, or by 0.04 × 10²¹ V/m² where it is small.", "The remaining notes are on the crystal's structure and ground state.", "Another structure of this formula, one built by analogy with a form of Sc₂Sb, in space group P4/nmm, lies 24 meV per atom below the crystal.", "DFT often gives a metal weak moments that the real one lacks, so this one's may not be real."]}, "run_times": {"this_property": ["r²SCAN+rVV10 single point with electric field gradients, 2 runs (6 atoms, spin-polarised): 48 s (2,352 k-points) and 65 s (1,125 k-points) on 16 vCPUs.", "r²SCAN+rVV10 single point (6 atoms, 512 k-points, spin-polarised): 2.0 min on 4 vCPUs (Intel Xeon).", "Together these used 38 vCPU-minutes."]}}